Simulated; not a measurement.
{"material": "V(110) on IrSi(011) (MnP structure)", "family": "metal films on ceramics with which they would react", "design": {"metal": "V(110)", "substrate": "IrSi(011)"}, "interface": "V(110) on IrSi(011) (MnP structure)", "metal_structure": "bcc", "model": "A clean film on a clean face, at 0 K. It is strained to a common cell with at least six of its atoms to a layer, and never to a smaller one or a multiple of that, even where the two lattices match, so it usually meets the face at many different sites. The work of adhesion is the work to part them, or twice the metal's surface energy if that is less. The contact angle follows from it by the Young–Dupré equation.", "method": "r²SCAN+rVV10 with PAW at 450 eV, in the DFT code. The learned potential PET-MAD searched for the face's reconstruction and the film's placing, and DFT relaxed the lowest that it found, with the ceramic's lower half held and the film's outer layers rigid. There is no dipole correction. Each material's crystal and surface energy, and an insulator's band edges, were calculated once beforehand, and aren't among this design's timed runs.", "check_against_measurements": {"summary": "This method failed its check. On 45 pairs that would react, changes in the work of adhesion were 1.3 J/m² from those of liquid drops, mostly read at second hand, where 0.45 was allowed and predicting none gives 0.94. Under half of the large changes had the right sign. The drops' works were divided by 0.78, for temperature. A real drop lies on the products of its reaction, while this film lies on the unreacted crystal. The angle was not scored, and the height and any barrier are unchecked.", "properties": {}}, "work_of_adhesion_J_per_m2": 4.73, "work_to_part_J_per_m2": 4.73, "work_to_part_before_sides_relax_J_per_m2": 5.35, "work_to_part_by_PET_MAD_J_per_m2": 4.05, "given_back_as_sides_relax_J_per_m2": {"film": 0.25, "ceramic": 0.37}, "contact_angle_degrees": 52, "metal_surface_energy_J_per_m2": 2.92, "ceramic_surface_energy_mean_of_both_faces_J_per_m2": 2.0, "first_layer_above_highest_ceramic_atom_angstrom": 1.76, "first_layer_to_nearest_ceramic_atom": {"V–Si": {"least_angstrom": 2.34, "mean_angstrom": 2.6, "film_atoms": 19, "film_atoms_near_the_least": 15, "near_means_within_angstrom": 0.35}, "V–Ir": {"least_angstrom": 2.61, "mean_angstrom": 2.76, "film_atoms": 19, "film_atoms_near_the_least": 19, "near_means_within_angstrom": 0.35}}, "in_the_top_angstrom_of_a_cell_of_the_bare_face": "2 Si and 4 Ir", "area_angstrom2": 117.1, "film_principal_strains": [0.0399, -0.0533], "angle_as_laid_between_film_shortest_in_plane_bond_and_face_shortest_repeat_degrees": 36.1, "k_mesh": [3, 2, 1], "crystals": ["IrSi is indexed in Pnma, with a = 5.536 Å, b = 3.232 Å, c = 6.268 Å, as DFT relaxed it. It started from the Crystallography Open Database's entry 1527672, which PET-MAD relaxed first."], "structure_relaxed_by_PET_MAD": {"cell_angstrom": [[5.536, 7.052, 0.0], [-11.072, 7.052, 0.0], [0.0, 0.0, 26.376]], "elements": ["Si", "Si", "Si", "Si", "Si", "Si", "Ir", "Ir", "Ir", "Ir", "Ir", "Ir", "Ir", "Ir", "Ir", "Ir", "Ir", "Ir", "Si", "Si", "Si", "Si", "Si", "Si", "Si", "Si", "Si", "Si", "Si", "Si", "Ir", "Ir", "Ir", "Ir", "Ir", "Ir", "Ir", "Ir", "Ir", "Ir", "Ir", "Ir", "Si", "Si", "Si", "Si", "Si", "Si", "Si", "Si", "Si", "Si", "Si", "Si", "Ir", "Ir", "Ir", "Ir", "Ir", "Ir", "Ir", "Ir", "Ir", "Ir", "Ir", "Ir", "Si", "Si", "Si", "Si", "Si", "Si", "V", "V", "V", "V", "V", "V", "V", "V", "V", "V", "V", "V", "V", "V", "V", "V", "V", "V", "V", "V", "V", "V", "V", "V", "V", "V", "V", "V", "V", "V", "V", "V", "V", "V", "V", "V", "V", "V", "V", "V", "V", "V", "V", "V", "V", "V", "V", "V", "V", "V", "V", "V", "V", "V", "V", "V", "V", "V", "V", "V", "V", "V", "V", "V", "V", "V", "V", "V", "V", "V", "V", "V", "V", "V", "V", "V"], "positions_angstrom": [[-6.53, 5.687, 5.501], [-6.53, 12.739, 5.501], [-0.994, 5.687, 5.501], [-1.772, 9.214, 5.5], [-7.308, 9.214, 5.5], [-1.772, 2.162, 5.5], [-5.492, 7.713, 6.12], [0.044, 0.661, 6.12], [0.044, 7.713, 6.12], [-2.808, 11.24, 6.122], [2.728, 4.188, 6.122], [-2.808, 4.188, 6.122], [-5.612, 3.663, 6.328], [-5.612, 10.715, 6.328], [-0.076, 3.663, 6.328], [-2.688, 7.189, 6.325], [-8.224, 7.189, 6.325], [2.848, 7.189, 6.325], [-4.483, 12.761, 6.996], [1.053, 5.709, 6.996], [-4.483, 5.709, 6.996], [-3.817, 9.235, 6.997], [-9.353, 9.235, 6.997], [1.719, 9.235, 6.997], [-1.02, 7.21, 8.15], [-6.556, 7.21, 8.15], [4.516, 7.21, 8.15], [-1.746, 10.736, 8.152], [-7.282, 10.736, 8.152], [-1.746, 3.684, 8.152], [-5.526, 9.244, 8.902], [0.01, 2.192, 8.902], [0.01, 9.244, 8.902], [-8.314, 5.718, 8.902], [2.758, 5.718, 8.902], [-2.778, 5.718, 8.902], [-5.534, 5.229, 9.198], [-5.551, 12.268, 9.253], [-0.014, 5.228, 9.243], [-2.754, 8.766, 9.188], [-8.292, 8.776, 9.162], [2.774, 8.752, 9.196], [-4.48, 7.277, 9.891], [-10.064, 7.28, 9.872], [1.051, 7.263, 9.979], [-3.814, 10.761, 9.974], [1.727, 3.739, 9.909], [-3.774, 3.728, 9.976], [-7.279, 5.173, 10.966], [3.754, 5.258, 11.036], [-1.731, 5.254, 11.056], [-1.003, 8.786, 11.018], [-6.505, 8.87, 11.001], [-1.072, 1.779, 11.05], [-5.572, 10.852, 12.248], [-0.013, 3.712, 12.171], [-5.524, 3.841, 11.94], [-2.803, 7.369, 11.897], [-8.318, 7.235, 11.688], [2.75, 7.376, 12.058], [-5.647, 6.805, 11.94], [-5.596, 13.735, 11.983], [-0.05, 6.692, 12.099], [-2.691, 10.279, 12.112], [-8.294, 10.189, 11.992], [-2.742, 3.322, 12.243], [-4.565, 8.795, 12.765], [1.033, 1.594, 12.543], [0.902, 8.852, 12.679], [-3.738, 12.358, 12.594], [1.852, 5.221, 12.658], [-3.836, 5.408, 12.549], [5.478, 14.571, 14.57], [3.499, 13.01, 14.271], [1.363, 11.246, 14.548], [-0.743, 9.968, 14.386], [2.845, 15.516, 14.462], [0.857, 13.959, 14.442], [-1.368, 12.492, 14.054], [-3.398, 11.032, 14.556], [0.133, 16.71, 14.834], [-1.696, 15.282, 14.032], [-3.764, 14.027, 14.385], [-5.742, 12.425, 14.477], [-2.153, 18.072, 14.411], [-4.226, 16.792, 14.584], [-6.344, 15.023, 14.292], [-8.288, 13.496, 14.592], [-4.993, 19.202, 14.645], [4.148, 10.498, 14.495], [2.186, 8.86, 14.663], [1.341, 6.968, 16.694], [4.786, 12.53, 16.614], [2.769, 11.003, 16.61], [0.715, 9.514, 16.63], [4.186, 15.073, 16.613], [2.136, 13.52, 16.553], [0.082, 12.085, 16.517], [-1.914, 10.607, 16.565], [1.593, 16.142, 16.656], [-0.47, 14.674, 16.542], [-2.451, 13.222, 16.459], [-4.476, 11.818, 16.642], [-1.018, 17.435, 16.72], [-2.946, 15.876, 16.495], [-4.993, 14.481, 16.556], [-7.049, 12.967, 16.63], [-3.582, 18.522, 16.638], [-5.62, 17.027, 16.619], [-7.635, 15.51, 16.63], [5.56, 14.562, 18.772], [3.52, 13.077, 18.772], [1.481, 11.592, 18.772], [-0.559, 10.108, 18.772], [2.937, 15.675, 18.772], [0.898, 14.19, 18.772], [-1.142, 12.706, 18.772], [-3.181, 11.221, 18.772], [0.315, 16.789, 18.772], [-1.724, 15.304, 18.772], [-3.764, 13.819, 18.772], [-5.804, 12.335, 18.772], [-2.307, 17.902, 18.772], [-4.347, 16.417, 18.772], [-6.386, 14.933, 18.772], [-8.426, 13.448, 18.772], [-4.93, 19.016, 18.772], [4.103, 10.479, 18.772], [2.063, 8.994, 18.772], [1.335, 6.953, 20.876], [4.831, 12.52, 20.876], [2.792, 11.036, 20.876], [0.752, 9.551, 20.876], [4.249, 15.118, 20.876], [2.209, 13.634, 20.876], [0.169, 12.149, 20.876], [-1.87, 10.665, 20.876], [1.626, 16.232, 20.876], [-0.413, 14.747, 20.876], [-2.453, 13.263, 20.876], [-4.492, 11.778, 20.876], [-0.996, 17.345, 20.876], [-3.036, 15.861, 20.876], [-5.075, 14.376, 20.876], [-7.115, 12.892, 20.876], [-3.618, 18.459, 20.876], [-5.658, 16.974, 20.876], [-7.698, 15.49, 20.876]]}, "structure_relaxed_by_DFT": {"cell_angstrom": [[5.536, 7.052, 0.0], [-11.072, 7.052, 0.0], [0.0, 0.0, 26.376]], "elements": ["Si", "Si", "Si", "Si", "Si", "Si", "Ir", "Ir", "Ir", "Ir", "Ir", "Ir", "Ir", "Ir", "Ir", "Ir", "Ir", "Ir", "Si", "Si", "Si", "Si", "Si", "Si", "Si", "Si", "Si", "Si", "Si", "Si", "Ir", "Ir", "Ir", "Ir", "Ir", "Ir", "Ir", "Ir", "Ir", "Ir", "Ir", "Ir", "Si", "Si", "Si", "Si", "Si", "Si", "Si", "Si", "Si", "Si", "Si", "Si", "Ir", "Ir", "Ir", "Ir", "Ir", "Ir", "Ir", "Ir", "Ir", "Ir", "Ir", "Ir", "Si", "Si", "Si", "Si", "Si", "Si", "V", "V", "V", "V", "V", "V", "V", "V", "V", "V", "V", "V", "V", "V", "V", "V", "V", "V", "V", "V", "V", "V", "V", "V", "V", "V", "V", "V", "V", "V", "V", "V", "V", "V", "V", "V", "V", "V", "V", "V", "V", "V", "V", "V", "V", "V", "V", "V", "V", "V", "V", "V", "V", "V", "V", "V", "V", "V", "V", "V", "V", "V", "V", "V", "V", "V", "V", "V", "V", "V", "V", "V", "V", "V", "V", "V"], "positions_angstrom": [[-6.53, 5.687, 5.501], [-6.53, 12.739, 5.501], [-0.994, 5.687, 5.501], [-1.772, 9.214, 5.5], [-7.308, 9.214, 5.5], [-1.772, 2.162, 5.5], [-5.492, 7.713, 6.12], [0.044, 0.661, 6.12], [0.044, 7.713, 6.12], [-2.808, 11.24, 6.122], [2.728, 4.188, 6.122], [-2.808, 4.188, 6.122], [-5.612, 3.663, 6.328], [-5.612, 10.715, 6.328], [-0.076, 3.663, 6.328], [-2.688, 7.189, 6.325], [-8.224, 7.189, 6.325], [2.848, 7.189, 6.325], [-4.483, 12.761, 6.996], [1.053, 5.709, 6.996], [-4.483, 5.709, 6.996], [-3.817, 9.235, 6.997], [-9.353, 9.235, 6.997], [1.719, 9.235, 6.997], [-1.02, 7.21, 8.15], [-6.556, 7.21, 8.15], [4.516, 7.21, 8.15], [-1.746, 10.736, 8.152], [-7.282, 10.736, 8.152], [-1.746, 3.684, 8.152], [-5.526, 9.244, 8.902], [0.01, 2.192, 8.902], [0.01, 9.244, 8.902], [-8.314, 5.718, 8.902], [2.758, 5.718, 8.902], [-2.778, 5.718, 8.902], [-5.544, 5.23, 9.202], [-5.557, 12.284, 9.228], [-0.018, 5.234, 9.229], [-2.748, 8.775, 9.2], [-8.288, 8.779, 9.159], [2.772, 8.742, 9.18], [-4.477, 7.276, 9.84], [-10.046, 7.285, 9.843], [1.049, 7.256, 9.947], [-3.826, 10.774, 9.92], [1.722, 3.738, 9.871], [-3.782, 3.724, 9.93], [-7.294, 5.156, 10.962], [3.74, 5.228, 11.024], [-1.742, 5.221, 11.047], [-0.998, 8.774, 11.012], [-6.521, 8.824, 10.997], [-1.066, 1.744, 11.043], [-5.586, 10.816, 12.182], [-0.042, 3.684, 12.165], [-5.548, 3.825, 11.968], [-2.785, 7.333, 11.889], [-8.309, 7.215, 11.694], [2.761, 7.356, 12.089], [-5.616, 6.736, 11.867], [-5.588, 13.674, 11.918], [-0.034, 6.632, 12.077], [-2.733, 10.232, 12.038], [-8.325, 10.145, 11.96], [-2.781, 3.262, 12.161], [-4.58, 8.749, 12.657], [1.02, 1.56, 12.507], [0.886, 8.808, 12.622], [-3.735, 12.322, 12.553], [1.85, 5.186, 12.612], [-3.812, 5.369, 12.524], [5.485, 14.548, 14.552], [3.494, 13.013, 14.28], [1.351, 11.208, 14.509], [-0.726, 9.937, 14.336], [2.878, 15.541, 14.379], [0.863, 13.976, 14.385], [-1.308, 12.544, 14.094], [-3.334, 11.053, 14.524], [0.196, 16.737, 14.721], [-1.72, 15.302, 14.065], [-3.767, 13.99, 14.342], [-5.771, 12.402, 14.384], [-2.165, 18.074, 14.363], [-4.219, 16.799, 14.533], [-6.314, 15.053, 14.269], [-8.282, 13.504, 14.539], [-5.017, 19.169, 14.587], [4.128, 10.512, 14.416], [2.193, 8.873, 14.602], [1.344, 6.97, 16.63], [4.782, 12.522, 16.576], [2.76, 11.002, 16.574], [0.715, 9.508, 16.597], [4.193, 15.062, 16.566], [2.142, 13.54, 16.513], [0.075, 12.094, 16.482], [-1.921, 10.616, 16.531], [1.606, 16.169, 16.59], [-0.462, 14.7, 16.464], [-2.452, 13.238, 16.438], [-4.479, 11.819, 16.564], [-1.004, 17.402, 16.62], [-2.965, 15.875, 16.475], [-5.013, 14.461, 16.505], [-7.054, 12.957, 16.576], [-3.591, 18.52, 16.589], [-5.618, 17.027, 16.575], [-7.63, 15.516, 16.579], [5.556, 14.564, 18.649], [3.516, 13.08, 18.649], [1.477, 11.595, 18.649], [-0.563, 10.11, 18.649], [2.934, 15.678, 18.649], [0.894, 14.193, 18.649], [-1.146, 12.708, 18.649], [-3.185, 11.224, 18.649], [0.311, 16.791, 18.649], [-1.728, 15.306, 18.649], [-3.768, 13.822, 18.649], [-5.807, 12.337, 18.649], [-2.311, 17.904, 18.649], [-4.351, 16.42, 18.649], [-6.39, 14.935, 18.649], [-8.43, 13.451, 18.649], [-4.933, 19.018, 18.649], [4.099, 10.481, 18.649], [2.06, 8.997, 18.649], [1.331, 6.956, 20.753], [4.828, 12.523, 20.753], [2.788, 11.038, 20.753], [0.748, 9.554, 20.753], [4.245, 15.121, 20.753], [2.205, 13.636, 20.753], [0.166, 12.152, 20.753], [-1.874, 10.667, 20.753], [1.622, 16.234, 20.753], [-0.417, 14.75, 20.753], [-2.457, 13.265, 20.753], [-4.496, 11.78, 20.753], [-1.0, 17.348, 20.753], [-3.039, 15.863, 20.753], [-5.079, 14.379, 20.753], [-7.118, 12.894, 20.753], [-3.622, 18.461, 20.753], [-5.662, 16.977, 20.753], [-7.701, 15.492, 20.753]]}, "notes_on_the_results": {"warnings": ["The ceramic itself would cleave for less than the work of adhesion, at 4.00 J/m².", "By PET-MAD's energies of known phases, these two would react, by 0.36 eV an atom. This is their contact before any new phase has grown."]}, "run_times": ["search of a film's placings with PET-MAD (148 atoms): 92 s on 16 vCPUs (AMD EPYC).", "r²SCAN+rVV10 relaxation of a slab, 5 runs (72 to 148 atoms): 65 to 729 s each on 16 vCPUs (AMD EPYC, Intel Xeon)."]}